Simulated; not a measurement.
{"formula": "SrMgPd5P2", "space_group": "P4/mmm", "property": "electric field gradients and quadrupole couplings", "method": {"name": "r²SCAN", "program": "dft", "known_error": "In our tests on 74 crystals, 83 quadrupole couplings of various elements lay typically 10% from the measured ones, and within 25% four times in five, though small ones can be far off."}, "notes": ["The gradients are for atoms at rest. Vzz is the tensor's principal value of largest size. A coupling is the size of eQVzz/h, for the isotope's tabulated quadrupole moment Q (Stone, IAEA, INDC(NDS)-0833, 2021). A site's number counts its element's sites in the structure's order."], "caution": "Some of these results are doubtful; see the notes after them.", "values": {"sites": {"Sr": {"Vzz_1e21_V_per_m2": -2.84, "asymmetry": 0.0, "isotope": "87Sr", "quadrupole_coupling_size_MHz": 20.9, "highest_NQR_line_MHz": 3.49}, "Mg": {"Vzz_1e21_V_per_m2": 0.14, "asymmetry": 0.0, "Vzz_axis": "along c", "isotope": "25Mg", "quadrupole_coupling_size_MHz": 0.666, "highest_NQR_line_MHz": 0.2}, "Pd1": {"Vzz_1e21_V_per_m2": null}, "Pd2": {"Vzz_1e21_V_per_m2": null}, "P": {"Vzz_1e21_V_per_m2": 6.88, "asymmetry": 0.0}}}, "structure": {"cell": {"a": 4.172, "c": 8.439}, "sites": [["Sr", "1a", 0, 0, 0], ["Mg", "1b", 0, 0, 0.5], ["Pd", "1d", 0.5, 0.5, 0.5], ["Pd", "4i", 0, 0.5, 0.2807], ["P", "2h", 0.5, 0.5, 0.1349]], "relaxed_in": "r²SCAN", "starting_structure": "a guess, made by putting other elements into another crystal's structure, and relaxing or resizing it with learned potentials"}, "ground_state": {"method": "r²SCAN", "program": "dft", "energy_above_hull_meV_per_atom": 0, "magnetic_order": "none"}, "notes_on_the_results": {"notes": ["In 10²¹ V/m², Vzz comes out as +1.31 (asymmetry 0.00) at Pd1 and −3.34 (asymmetry 0.29) at Pd2. That isn't given as a value, since it's what is left of large parts that cancel, on which our codes have disagreed.", "At Sr and P, a coarser mesh of k-points may change the gradient by up to a quarter, or by 0.04 × 10²¹ V/m² where it is small."]}, "run_times": {"this_property": ["r²SCAN single point with electric field gradients (9 atoms, 2,700 k-points): 12 s on 16 vCPUs (AMD EPYC).", "r²SCAN single point with electric field gradients (9 atoms, 1,210 k-points): 24 s on 4 vCPUs (AMD EPYC).", "Together these used 4.8 vCPU-minutes."]}}